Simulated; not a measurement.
{"material": "amorphous Ta₀.₆Si₀.₄O₂.₃ on monolayer MoTe₂", "family": "amorphous insulators on monolayer channels", "design": {"channel": "MoTe2", "host": "Ta", "guest": "Si", "share": 0.4, "nitrogen": 0}, "what": "band alignment of amorphous Ta₀.₆Si₀.₄O₂.₃ and monolayer MoTe₂, as the mean of 16 stacks", "method": "A stack is periodic, with one perfect trigonal prismatic sheet of 12 formula units between the two faces of a film of the insulator. The film was melted and quenched alone by the learned potential PET-MAD, with every mass set to 25 u, and four hydrogens on each face, which extra anions balance (two H₂O in an oxide). Restraints kept it within 21 Å, the anions apart, and each hydrogen on an anion near its face. That potential, with D3's dispersion, laid the sheet on the film and set the stack's height. Then r²SCAN+rVV10 relaxed its atoms for up to about eight steps at Γ, and r²SCAN at one other k-point lined up the sheet and the film's middle by the potentials at their atoms. The insulator's edges are medians over 6 cells of the glass alone, which PET-MAD quenched and r²SCAN relaxed. They are from PBE0 with 1/ε∞ of exact exchange, in one snapshot of PET-MAD's zero-point and 300 K vibrations. The sheet is cut from the 2H crystal, as r²SCAN+rVV10 relaxes that. Its edges are the free sheet's in HSE06, each moved as spin–orbit coupling moves r²SCAN's. The code is our DFT code, but for the crystal, the spin–orbit shifts and the glass's ε∞, which are VASP's. The optical permittivity is from r²SCAN in VASP.", "check_against_measurements": {"summary": "This method failed its check, against 20 barriers for holes by photoemission on MoS₂ and WS₂ of one or more layers. A change of insulator was 1.31 eV off (root mean square), where 0.5 was allowed and predicting no change gives 1.28. The values were 1.0 eV off, and the worst, one each of TiO₂ and ZnO, 2.5 eV. Three changes of channel on silica were 0.95 eV off, against 0.57. Six conduction edges by internal photoemission were from 0.4 eV too low to 1.4 eV too high. These figures are from before hydrogen was tethered to the anions in the melt. The channel's gap, which the barrier for electrons subtracts, is unchecked, as are the density, the permittivity and the bonds.", "properties": {}}, "caveats": ["The barriers rest on the dipoles of the film's faces, which the potential and the assumed amount of hydrogen set, and the standard errors leave that out. The potential feels no long-range field, and nothing keeps a film unpolarised. So a stack's barriers are for the film's middle, between faces whose own can differ by 2 eV. An insulator that is grown on a sheet may meet it quite differently, and its screening of the sheet's gap isn't included.", "A stack has a gap if r²SCAN gives it over 0.3 eV at its one k-point. The others are averaged in, and the mean is unsound if they are the majority.", "By our own rule, a cell is partly crystallised if its cations' strongest Bragg peak is over half a perfect crystal's. Glassy ones have 0.15 to 0.4 of it, and some lie between.", "The hybrid's gaps of these glasses can miss those of real films by about 2 eV either way. Silica's is 9.9 eV against a measured 8.9 (Afanas'ev and Stesmans, 2000).", "The quick quench leaves defects in some films, such as molecules of water, or silicon with under four anions."], "percent_of_stacks_with_a_gap": 93.75, "channel_gap_ev": 1.373, "values": {"electron_barrier_ev": 0.659, "hole_barrier_ev": 4.347, "insulator_gap_ev": 6.379, "density_g_cm3": 5.042, "optical_permittivity": 3.119}, "standard_errors_of_sampling": {"electron_barrier_ev": 0.117, "hole_barrier_ev": 0.118, "insulator_gap_ev": 0.055, "density_g_cm3": 0.036, "optical_permittivity": 0.009}, "standard_deviation_between_stacks_ev": 0.39, "with_the_glass_edges_from": {"r2scan": {"electron_barrier_ev": -0.18, "hole_barrier_ev": 3.045}, "hse06": {"electron_barrier_ev": 0.164, "hole_barrier_ev": 3.788}, "dielectric_dependent_pbe0_at_rest": {"electron_barrier_ev": 0.77, "hole_barrier_ev": 4.634}}, "partly_crystallised_but_counted_with_the_rest": {"stacks": "0 of 16", "cells_of_the_glass": "0 of 6"}, "estimate_for_four_sheets": {"how": "No such stack was calculated. Four free sheets' edges are placed by the potentials at their outermost sheet's atoms, in the monolayer's line-up. They are from a 6×6 k-mesh, which can widen the gap by about 0.1 eV.", "electron_barrier_ev": 0.679, "hole_barrier_ev": 4.34, "channel_gap_ev": 1.36}, "definitions": "The barrier for holes is the channel's valence edge less the insulator's, and that for electrons is the insulator's conduction edge less the channel's. By our own rule, the glass's valence edge passes over one filled level for every 20 anions, which in oxides usually puts it 0.2 to 0.7 eV under the highest, and with nitrogen can put it further. Its conduction edge passes over up to as many empty levels that are spread over fewer than ten atoms.", "run_times": ["r²SCAN and HSE06 on the channel in our DFT code, 2 runs (3 to 12 atoms): 17 to 235 s each on 16 vCPUs (AMD EPYC, Intel Xeon).", "melt, quench and vibrations of the glass with PET-MAD, 6 runs (99 atoms): 1,942 to 2,043 s each on 4 vCPUs (AMD EPYC).", "r²SCAN relaxation of the glass in our DFT code, 6 runs (99 atoms): 217 to 488 s each on 16 vCPUs (AMD EPYC, Intel Xeon).", "levels of the glass in our DFT code, once with HSE06 and twice with dielectric-dependent PBE0, 6 runs (99 atoms): 219 to 528 s each on 16 vCPUs (AMD EPYC, Intel Xeon).", "melt and quench of the film with PET-MAD, 16 runs (154 atoms): 1,973 to 4,379 s each on 4 vCPUs (AMD EPYC).", "relaxation of the sheet on the film with PET-MAD and D3, 16 runs (190 atoms): 399 to 1,083 s each on 4 vCPUs (AMD EPYC).", "r²SCAN+rVV10 relaxation of the stack in our DFT code, 16 runs (190 atoms): 108 to 1,097 s each on 16 vCPUs (AMD EPYC, Intel Xeon)."]}